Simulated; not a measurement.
{"formula": "OsS2", "space_group": "Pa-3", "property": "relaxed structure and ground state", "method": {"name": "RPBE", "program": "dft", "in_general": "The crystal is relaxed with density functional theory in a plane-wave PAW code, using RPBE, a GGA functional, with spin. DFT starts from a learned potential's guess (PET-MAD or PET-OMat) where that lies near the starting structure, and from the starting structure too where the guess goes far. A few collinear magnetic orders are tried wherever a moment survives, and the relaxation keeps the starting symmetry unless such an order lowers it. All this is at 0 K, for perfectly ordered crystals, without zero-point energy, spin–orbit coupling, a Hubbard U or long-range dispersion forces."}, "values": {"volume_Å3_per_atom": 15.36, "density_g_per_cm3": 9.17, "formation_energy_eV_per_atom": -0.225, "band_gap_eV": 0.0, "magnetic_order": "none"}, "structure": {"cell": {"a": 5.691}, "sites": [["Os", "4a", 0, 0, 0], ["S", "8c", 0.3836, 0.3836, 0.3836]], "relaxed_in": "RPBE", "starting_structure": "a measured one from the Crystallography Open Database", "before_relaxation": {"space_group": "Pa-3", "cell": {"a": 5.619}, "sites": [["Os", "4a", 0, 0, 0], ["S", "8c", 0.3862, 0.3862, 0.3862]]}}, "measured": ["Measured at an unlisted temperature: a = 5.619 Å (Stingl et al., Zeitschrift für Kristallographie, 1992; COD 9008419). The relaxed volume is 3.9% larger. In the measured cell, the relaxed fractional coordinates put every atom within 0.03 Å of its measured place."], "notes_on_the_results": {"notes": ["Relaxed OsS₂: space group Pa-3, 12 atoms in the primitive cell, 15.36 Å³ per atom, 9.17 g/cm³", "Neighbours: Os has 6 S at 2.38 Å [OsS₆ octahedron, angles 86 to 94°]. S has 1 S at 2.29 Å and 3 Os at 2.38 Å.", "Formation energy: −0.225 eV per atom, from hcp Os (space group P6_3/mmc) and orthorhombic S₈ (space group Fddd).", "Magnetism: no moments. No lower state came from starting with parallel spins.", "Band gap (RPBE): none, as the valence and conduction bands overlap, by at least 0.09 eV. The density of states at the Fermi level, averaged over about 0.1 eV, is 0.03 per eV per atom."]}, "run_times": {"this_calculation": ["RPBE single point, 5 runs (12 atoms): from 5 s (250 k-points, light settings) to 15 s (250 k-points, spin-polarised, light settings) on 4 vCPUs (Intel Xeon), summing to 43 s.", "RPBE relaxation, 2 runs (12 atoms): 9 s (250 k-points, 2 steps) and 17 s (5×5×5 k-mesh, 6 steps) on 4 vCPUs (Intel Xeon).", "RPBE single point with band energies, 2 runs (12 atoms, 250 k-points): 4 s (bands at 9 k-points) and 18 s (bands at 69 k-points) on 4 vCPUs (Intel Xeon).", "RPBE single point with band energies (12 atoms, 250 k-points, bands at 248 k-points): 6 s on 16 vCPUs (AMD EPYC).", "Together these used 7.7 vCPU-minutes."]}}